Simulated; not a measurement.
{"formula": "Pr2Co2I", "space_group": "P6_3/mmc", "property": "surface energy and work function", "of": {"face": "(0 0 0 1)", "termination": "half a plane of I, with Pr at 2.52 Å beneath it as cut"}, "method": {"name": "r²SCAN+rVV10 on a slab", "program": "our DFT code", "known_error": "In our r²SCAN tests on four faces of Fe and Ni, work functions were 0.25 to 1.0 eV too low, and Fe's mean surface energy matched measurement; other magnets' are untested."}, "notes": ["The slab was started in the crystal's magnetic order, and no other was tried at the face.", "The surface stress is rough: in our test on one face of a metal, it went from 0.8 to 1.9 N/m with the mesh and the thickness.", "The moments are sizes, for each element's outermost atoms, however deep those lie. Each is within a sphere whose radius is about 0.4 of its atom's shortest bond, so a change in that bond at the face changes the value by that alone.", "The cut leaves half of one plane on each side, and a face that ends in a whole plane can have very different values.", "The cut breaks 21.0 Pr–I (3.44 Å) bonds per nm², for the two new faces together.", "The slab is bare and stoichiometric. A learned potential (PET-OMat) chose its cut and starting positions, from which r²SCAN+rVV10 relaxed it. A reconstruction may have been missed, and no other thickness was tried.", "The values leave out spin–orbit coupling.", "The remaining notes are on the crystal's structure and ground state.", "Pr is calculated as trivalent, with its 4f electrons held in the core, so their moment and levels are left out. Its PAW file is pslibrary's, regenerated with an added f projector that was set by agreement with VASP.", "The ground state's values with spin–orbit coupling are our DFT code's without it, plus the changes that VASP finds in r²SCAN, since our DFT code can't add it with our PAW files that hold 4f electrons in the core.", "r²SCAN+rVV10 can give a metal moments that are too large, or that the real one lacks, and can choose the wrong order."], "caution": "The crystal's structure or ground state is in some doubt; see the notes after the results.", "structure": {"cell": {"a": 4.057, "c": 17.661}, "sites": [["Pr", "4e", 0, 0, 0.1072], ["Co", "4f", "1/3", "2/3", 0.5025], ["I", "2c", "1/3", "2/3", 0.25]], "relaxed_in": "r²SCAN+rVV10", "starting_structure": "a calculated one from the Materials Project", "slab": {"atoms": 20, "thickness_A": 17.7, "surface_cell": {"a": 4.06, "b": 7.03, "gamma": 90.0}}}, "values": {"surface_energy_J_per_m2": 0.56, "work_function_eV": 3.71, "tensile_surface_stress_averaged_over_directions_N_per_m": 0.2, "outer_atoms_move_out_from_slab_middle_A": {"I": -0.14}, "moment_within_spheres_of_topmost_atoms_μB": {"Co": 1.69}, "their_moment_within_spheres_in_the_crystal_μB": {"Co": 1.71}}, "ground_state": {"method": "r²SCAN+rVV10", "program": "our DFT code", "energy_above_hull_meV_per_atom": 0, "magnetic_order_without_4f_moments": "ferromagnetic", "kind_of_order_is_decided_in_this_method": false}, "notes_on_the_results": {"notes": ["The remaining notes are on the crystal's structure and ground state.", "The magnetic order is undecided, since the lowest states are too close to rank with confidence."]}, "run_times": {"this_property": ["The learned potential PET-OMat, first guess at the structure, which DFT may not use (10 atoms): 11 s on 4 vCPUs (Intel Xeon).", "The learned potential PET-OMat, screening and relaxations of candidate slabs, 3 runs (at most 96 atoms): from 36 s (1 face) to 2.9 min (14 faces) on 16 vCPUs, summing to 4.2 min.", "Our DFT code, r²SCAN+rVV10 relaxation in a fixed cell, 4 runs (spin-polarised, cell with vacuum, 6 steps): from 1.7 min (30 atoms, 27 k-points) to 3.7 min (40 atoms, 18 k-points) on 16 vCPUs (AMD EPYC), summing to 9.2 min.", "Our DFT code, r²SCAN+rVV10 single point, 7 runs (spin-polarised): from 90 s (10 atoms, 1,064 k-points) to 6.1 min (40 atoms, 42 k-points, cell with vacuum) on 16 vCPUs (AMD EPYC), summing to 19 min.", "Together these used 8.6 vCPU-hours.", "These runs were for 4 cuts of its faces together."]}}